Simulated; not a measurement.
{"fragment": "TiCl4", "formula": "TiCl4", "covered_by": "CH3CH(CH2)CH3*, 5 in the cell, or 3.6 a nm²", "abbreviations": {"CH3CH(CH2)CH3": "isobutyl, C4H9"}, "face": "Al₃Ti(110)", "about": "Part of a network of reactions for the thermal atomic layer deposition of Al3Ti on itself. The slab was cut from the crystal at rev-vdW-DF2's lattice (a = 3.833, c = 8.610 Å), and is 8.1 Å thick, with its lowest 57% of atoms held and Al outermost. In rev-vdW-DF2 it had the lowest surface energy of 23 endings of 9 low-index faces that aren't polar, each in its smallest cell, at chemical potentials midway between those of the film's equilibria with its two neighbouring solids. In rev-vdW-DF2's tests of this slab with Cl, CO and an adatom, a finer k-mesh than the energies' moved an energy of adsorption by up to 0.03 eV (1.9%), a wider cell (where the site was the same) by 0.007 eV (0.5%), and more held layers by 0.07 eV (4.5%), where the percentages are of those energies' mean size.", "method": "Plane-wave PAW DFT in our DFT code. rev-vdW-DF2 made the structures and vibrations, from starts that learned potentials proposed, and r²SCAN+rVV10, optB88-vdW and RPBE are single points on those structures. optB88-vdW is close kin to rev-vdW-DF2, so their agreement shows little. RPBE has no dispersion, so it binds large fragments too weakly, to the slab and to each other. A star marks what is adsorbed. Energies are electronic, with no zero-point energy unless they say so. PET-MAD ran with D3 dispersion. The slab is Al66Ti18, with its lowest 48 atoms held, in a cell of 1.40 nm² by 27.5 Å, with a dipole correction. Its k-mesh is 2×2 shifted for structures and 3×3 shifted for energies, which are extrapolated from a Gaussian smearing of 0.2 eV. Each energy had a search for lower electronic states. rev-vdW-DF2's also tested for a magnet, and the other methods have spin only where it found one. In a bond or a structure the slab's atoms are marked (s) and the layer's (l), and z is from the slab's highest atom under the layer alone. Atoms count as bonded within 1.22 times the sum of their covalent radii plus 0.1 Å, and hollows of different stacking aren't told apart. Wavenumbers are with the slab held still, so by the reduced mass the stretch of a bond to one of its atoms is too low, by up to about half where that atom is much the lighter. The layer is held still too, so the stretch of a heavy atom's bond to one of its light atoms can be several times too low. The layer's copies are spectators, and whatever the equation names is added to them. Every structure has that same count, which stay whole on the slab but are arranged anew, and its energy is taken against the layer alone, as its own search arranged it, which needn't be the lowest way. What is added can squeeze the spectators into the rest of a small cell, which can cost more than on a wide face at this coverage. Only a metal atom that is added, bare or in a complex, may bond to spectators, and not if one of its ligands is their like. Any other bond to one counts as another species, and so as another step. Whether such a layer would form, or last at a process's temperature, isn't tested here.", "the_layer_alone_in_rev-vdW-DF2": {"copies_by_their_bonds": {"C to 1 Al": 5}}, "known_errors": ["Against 9 binding energies of H, O and small molecules on Ru, Rh and Ir, derived from measurements, the mean absolute error was 0.33 eV (29% of the mean size) in rev-vdW-DF2, 0.49 (43%) in r²SCAN+rVV10, 0.33 (29%) in optB88-vdW and 0.29 (25%) in RPBE. In rev-vdW-DF2, all of them were too strong. RPBE's error is mostly that of NH₃ and two alkanes, which it binds too weakly or not at all. In rev-vdW-DF2, 7 differences between them of over 0.2 eV (0.61 on average) were 25% off, and 100% had the right sign. So rev-vdW-DF2 missed our pass mark (0.2 eV and 25%, with differences under 50% off and 85% right in sign). Trends between faces are barely tested. No measured case had a halogen, a precursor or a large ligand, or was on Mo or a compound.", "In all 26 whole reactions that were checked against tabulated enthalpies (of metal halides, carbonyls and RuO₄), all four methods put the way from the gaseous precursor to the film too far uphill, by a mean 1.6 to 1.9 eV a molecule (47% to 57% of the mean size). Their spread doesn't show this error, and how it's shared among the steps is unknown.", "That check is of clean faces. Among spectators only two values were checked, water's binding among O on Ru and CO's barrier to burning among O on Rh (with 0.44 of a layer, against the measured 0.5), and the mean absolute error was 0.18 eV (20% of the mean size) in rev-vdW-DF2, 0.33 (37%) in r²SCAN+rVV10, 0.18 (21%) in optB88-vdW and 0.27 (30%) in RPBE. These are too few for a pass.", "A lower arrangement may exist. A fragment that is no step's reactant has seldom had such a start.", "Of 161 random states and tops on covered faces, a search twice as long from another seed found one lower by over 0.1 eV for 29 (18%), by 1.12 eV at most, and only a higher one for 25. It found one for 1 of the 2 that had none.", "In 14 random cases with no spin in the narrower cells, VASP's r²SCAN+rVV10 gave the saddles' heights over their two ends within 0.008 eV of this program's on average (1.0% of their mean size), and 0.04 eV at worst."], "search": "The learned potential PET-MAD relaxed 56 starts, and then 72 changes to the lowest. The starts brought the free molecule down onto the layer or into a hole in it, or took its poses from the clean face, so a lower form may lie behind a barrier. Some were set aside, as two spectators came within bonding distance (6 starts); one of the slab's atoms left its site (3 starts); a spectator rose out of contact with the slab (1 start). Another learned potential relaxed the lowest again. DFT relaxed 5 of the proposed structures.", "reaction": "TiCl4(g) → TiCl4*", "its_energy_eV": {"covered": {"rev-vdW-DF2": -0.6, "r²SCAN+rVV10": -0.59, "optB88-vdW": -0.82, "RPBE": 0.31, "range": "1.13 eV, 195% of their mean size (0.23 eV without RPBE)", "signs": "differ, but only by RPBE's"}, "clean": {"rev-vdW-DF2": -2.34, "r²SCAN+rVV10": -2.47, "optB88-vdW": -2.37, "RPBE": -1.07}}, "rise_from_the_clean_face_eV": {"rev-vdW-DF2": 1.75, "r²SCAN+rVV10": 1.88, "optB88-vdW": 1.55, "RPBE": 1.38, "range": "0.50 eV, 30% of their mean size (0.33 eV without RPBE)", "signs": "agree"}, "entrance": {"about": "A rough estimate of what it costs to get through the layer. PET-MAD pressed the molecule through the layer onto the slab and lifted it off in several ways, and DFT relaxed only the highest point of the lowest one or two, with the height of its centre held and springs that keep its bonds from stretching far, which can raise it. A point whose layer then moved by over 0.8 Å is passed over, so the easiest way in may be lower. It lay 2.6 Å from the slab. That is no saddle, it includes any rearranging of the layer, and the factor has no entropy. The layer moved by up to 0.3 Å in that relaxation, so a point further in may lie higher.", "above_the_free_molecule_eV": {"r²SCAN+rVV10": 0.43, "optB88-vdW": 0.27, "RPBE": 2.63, "signs": "agree"}, "°C": [200, 300, 400], "log10_Boltzmann_factor": {"rev-vdW-DF2": [-5.0, -4.1, -3.5], "r²SCAN+rVV10": [-4.6, -3.8, -3.2], "optB88-vdW": [-2.8, -2.3, -2.0], "RPBE": [-28.1, -23.2, -19.7], "range": [25.3, 20.9, 17.7], "range_without_RPBE": [2.2, 1.8, 1.5]}}, "in_rev-vdW-DF2": {"bonded": "it lies clear of the slab", "bonded_on_the_clean_face": "Ti to 4 Al and 1 Ti; Cl to 1 Al (×4)", "bonds_to_the_slab_Å": "none, and the nearest contact is 3.52 Å", "own_bonds_Å": {"Ti1–Cl2": 2.22, "Ti1–Cl3": 2.19, "Ti1–Cl4": 2.19, "Ti1–Cl5": 2.2}, "bader_charge_e": -0.22, "bader_charges_e": {"Ti1": 1.88, "Cl2": -0.57, "Cl3": -0.51, "Cl4": -0.51, "Cl5": -0.51}, "work_function_eV": {"the_layer_alone": 4.36, "with_it": 4.81}, "moment_of_the_cell_μB": 0.19, "wavenumbers_cm-1": "19 23 30 33 36 51 105 106 122 124 128 329 449 467 474", "to_the_nearest_spectators_Å": ["Cl5–H(l) 2.75", "Cl4–H(l) 3.02", "Cl4–H(l) 3.07"], "structure_Å": "Ti1 0.00 0.00 5.31; Cl2 -0.01 0.24 3.10; Cl3 1.59 -1.39 5.88; Cl4 0.31 1.95 6.27; Cl5 -1.92 -0.83 5.98; H(l) -3.15 -0.41 3.55; H(l) -2.27 2.88 5.01; H(l) 2.44 3.51 4.72"}, "notes": ["TiCl4* is bound differently on the clean face (Ti to 4 Al and 1 Ti; Cl to 1 Al (×4)), so the two faces' values are of unlike states."], "run_times": ["a search for a fragment's layers with the learned potential PET-MAD (214 atoms): 10,254 s on 16 vCPUs (AMD EPYC).", "anneals by molecular dynamics, and relaxations with a learned potential, and not DFT (149 atoms): 94 s on one shared H100.", "relaxations with a learned potential, and not DFT, 2 runs (149 to 154 atoms): 2 to 4 s each on one shared H100.", "rev-vdW-DF2 relaxation of a slab in our DFT code, 9 runs (149 to 154 atoms): 114 to 1,348 s each on 16 vCPUs (AMD EPYC, Intel Xeon).", "rev-vdW-DF2 single point on a slab in our DFT code, with a search for lower electronic states, 2 runs (149 atoms): 36 to 365 s each on 16 vCPUs (AMD EPYC, Intel Xeon).", "a search for a fragment's poses with the learned potential PET-MAD (89 atoms): 658 s on 16 vCPUs (AMD EPYC).", "a search for a fragment's poses among spectators with the learned potential PET-MAD (154 atoms): 2,708 s on 16 vCPUs (Intel Xeon).", "r²SCAN+rVV10 single point on a slab in our DFT code, with a search for lower electronic states (149 atoms): 142 s on 16 vCPUs (AMD EPYC).", "optB88-vdW single point on a slab in our DFT code, with a search for lower electronic states (149 atoms): 52 s on 16 vCPUs (AMD EPYC).", "RPBE single point on a slab in our DFT code, with a search for lower electronic states (149 atoms): 54 s on 16 vCPUs (Intel Xeon).", "rev-vdW-DF2 single point on a slab in our DFT code, with a search for lower electronic states, 2 runs (154 atoms): 185 to 332 s each on 32 vCPUs (AMD EPYC, Intel Xeon).", "rev-vdW-DF2 force constants of an adsorbate by finite differences in our DFT code (154 atoms): 1,086 s on 16 vCPUs (Intel Xeon).", "r²SCAN+rVV10 single point on a slab in our DFT code, with a search for lower electronic states, 2 runs (154 atoms): 891 to 974 s each on 32 vCPUs (AMD EPYC).", "optB88-vdW single point on a slab in our DFT code, with a search for lower electronic states, 2 runs (154 atoms): 174 to 223 s each on 32 vCPUs (AMD EPYC, Intel Xeon).", "RPBE single point on a slab in our DFT code, with a search for lower electronic states, 2 runs (154 atoms): 88 to 310 s each on 32 vCPUs (AMD EPYC, Intel Xeon).", "rev-vdW-DF2 relaxation with a molecule's height held in our DFT code, with the learned potential PET-MAD choosing the steps, 2 runs (154 atoms): 306 to 559 s each on 16 vCPUs (Intel Xeon)."]}